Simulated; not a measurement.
{"formula": "FrMnF3", "space_group": "Pm-3m", "property": "magnetic ground state among collinear orders", "method": {"name": "r²SCAN+U (U = 1.7 eV on Mn)", "program": "dft", "known_error": "On oxides and halides with a U in our tests, it told rightly whether a magnet has a net moment or is an antiferromagnet in 158 of 184, missed measured ordered moments by 0.3 μB on average, and gave an order to 10 of 11 that really have none."}, "notes": ["The moments are spins alone, and a site's is that within a sphere whose radius is about 0.4 of its atom's shortest bond.", "The values with spin–orbit coupling rest on a further run, with no atom moved and the spins started along c. All the others leave it out.", "Nearly all the compounds of Fr from which the hull is built are copies of like elements' compounds, so a missing competing phase is likelier than usual.", "In our tests on five chlorides and bromides, the gap in r²SCAN with a U was up to 1.5 eV too narrow. We have tested no fluoride, whose gap may be several eV too narrow."], "caution": "Some of these results are doubtful; see the notes after them.", "structure": {"cell": {"a": 4.384}, "sites": [["Fr", "1a", 0, 0, 0], ["Mn", "1b", 0.5, 0.5, 0.5], ["F", "3c", 0, 0.5, 0.5]], "relaxed_in": "r²SCAN+U (U = 1.7 eV on Mn)", "starting_structure": "a guess, made by putting other elements into another crystal's structure, with its cell estimated from like compounds, by learned potentials and a fit to DFT's volumes"}, "values": {"magnetic_order": "antiferromagnetic", "kind_of_order_is_decided_in_this_method": true, "net_moment_μB_per_formula_unit": 0.0, "site_moments_μB": {"Mn": [4.33, -4.33]}, "with_spin_orbit": {"sizes_of_spin_moments_μB": {"Mn": 4.33}}, "without_it_on_the_same_k_points": {"sizes_of_spin_moments_μB": {"Mn": 4.33}}, "list_of_orders": [{"order": "the ground state's order (spins opposed in all of the Mn–Mn pairs at 4.38 Å)", "energy_meV_per_magnetic_atom": -18.3}, {"order": "spins opposed in 2/3 of the Mn–Mn pairs at 4.38 Å", "energy_meV_per_magnetic_atom": -12.8}, {"order": "spins opposed in 1/3 of the Mn–Mn pairs at 4.38 Å", "energy_meV_per_magnetic_atom": -6.7}, {"order": "parallel spins", "energy_meV_per_magnetic_atom": 0}]}, "ground_state": {"method": "r²SCAN+U", "program": "dft", "energy_above_hull_meV_per_atom": 19}, "notes_on_the_results": {"notes": ["By their coarse meshes of k-points, the list's energies can be several meV off.", "The crystal lies 19 meV per atom above another structure of this formula, one built by analogy with a form of CsMnF₃, in space group P6_3/mmc.", "Spins are opposed in all of the Mn–Mn pairs at 4.38 Å and in none at 6.20 Å. The spins form alternating (111) layers, 2.5 Å apart. The pairs that F bridges at over 140° are Mn–F–Mn at 4.38 Å (180°), all opposed.", "This is the lowest state found from four collinear starts. The list's distances and energies, per Mn, are from rougher runs with fewer k-points, on the structure relaxed from parallel spins. With the full k-points, and relaxed only where that promised a gain, this state lies 18.2 meV per Mn below parallel spins. Relaxing this order promised next to no gain, so its structure is the one to which the parallel start relaxed."]}}